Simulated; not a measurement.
{"material": "amorphous Zr₆₆.₇Ni₃₃.₃", "nominal_atomic_percent": {"Ni": 33.3, "Zr": 66.7}, "how_its_cells_were_made": "The learned potential PET-MAD-S 1.6 cooled 6 melts of about 99 atoms (starting temperature 1700 to 2000 K) at 14 to 16 K/ps, with its pressure corrected to DFT's, to 45% of their starting temperature, and then to 300 K in a few ps. VASP, in r²SCAN at one k-point, without spin, then relaxed each glass's atoms and volume at 0 K. So fast a quench leaves more disorder than a real glass has, and the composition may really crystallise or unmix.", "cell": "Number 6 of 6. One cell's values scatter about the glass's.", "atoms_in_the_cell": {"Ni": 33, "Zr": 67}, "structure": {"method": "A learned potential's quench, relaxed in r²SCAN by VASP.", "cubic_cell_side_angstrom": 12.368, "positions_angstrom": {"Ni": [[10.07, 3.06, 2.76], [8.18, 11.21, 4.98], [11.15, 1.7, 4.92], [7.39, 2.13, 2.18], [12.0, 2.47, 0.83], [8.03, 2.69, 7.02], [8.06, 6.07, 4.35], [10.13, 7.46, 1.2], [3.81, 1.52, 0.87], [9.16, 3.8, 11.29], [0.95, 11.42, 1.63], [6.33, 10.27, 6.42], [11.54, 11.51, 7.54], [3.11, 7.02, 4.37], [3.45, 5.69, 2.23], [9.69, 11.63, 9.37], [6.96, 5.81, 9.81], [2.31, 10.68, 9.33], [4.21, 9.17, 5.13], [10.97, 5.22, 10.43], [4.43, 4.52, 6.76], [8.46, 11.87, 11.65], [3.66, 9.26, 0.17], [11.44, 8.97, 7.02], [5.81, 0.83, 9.7], [3.81, 4.59, 12.23], [11.96, 5.68, 5.25], [11.79, 8.33, 4.6], [1.17, 11.99, 4.08], [1.68, 8.84, 1.5], [7.17, 8.15, 11.06], [3.98, 2.04, 5.84], [2.2, 5.64, 7.84]], "Zr": [[9.5, 7.76, 9.26], [3.86, 11.75, 5.18], [9.89, 6.91, 6.43], [2.55, 6.88, 12.31], [12.32, 3.62, 3.72], [1.46, 1.02, 12.27], [6.73, 8.05, 8.39], [8.37, 1.41, 9.85], [2.37, 3.19, 8.11], [11.9, 7.52, 11.56], [6.26, 0.66, 0.27], [5.67, 6.35, 0.33], [0.8, 0.41, 9.2], [3.58, 11.38, 1.79], [1.75, 9.6, 3.89], [5.72, 0.7, 3.47], [9.28, 9.45, 11.78], [1.07, 1.23, 6.09], [11.13, 4.8, 0.71], [11.91, 3.9, 7.15], [5.03, 3.46, 1.99], [11.24, 11.2, 5.0], [2.68, 4.39, 4.94], [1.26, 4.69, 10.6], [5.51, 5.84, 3.96], [6.2, 3.13, 5.0], [1.82, 3.95, 1.32], [11.09, 12.05, 11.69], [11.55, 0.63, 2.46], [4.22, 7.1, 6.82], [4.35, 10.08, 7.9], [1.23, 7.34, 6.14], [7.65, 7.84, 2.08], [1.36, 10.16, 11.72], [9.38, 3.97, 5.25], [10.36, 6.24, 3.35], [9.28, 1.93, 0.54], [7.0, 10.84, 9.71], [3.73, 0.61, 7.92], [4.35, 5.43, 9.67], [10.15, 1.21, 7.28], [4.06, 11.66, 10.91], [8.71, 11.39, 1.93], [1.43, 10.52, 6.89], [4.71, 8.55, 10.46], [3.77, 2.52, 10.76], [7.95, 4.65, 1.99], [9.4, 9.11, 4.07], [9.11, 4.45, 8.77], [11.39, 2.63, 10.42], [0.96, 6.66, 2.88], [6.98, 8.11, 5.4], [8.74, 1.12, 4.2], [2.03, 8.05, 9.35], [11.55, 9.52, 1.85], [6.6, 3.62, 11.46], [9.09, 10.22, 7.2], [11.73, 9.79, 9.4], [6.96, 5.49, 6.92], [6.22, 10.28, 3.56], [6.22, 9.94, 0.4], [6.83, 0.37, 6.83], [4.28, 8.22, 2.45], [5.82, 3.02, 8.35], [8.71, 6.28, 11.75], [12.05, 6.51, 8.58], [2.55, 1.61, 3.26]]}}, "density": {"method": "The volume that VASP's r²SCAN gave after the learned potential's quench.", "known_error": "Against 31 measured amorphous metals it was 3% high on average, and its root-mean-square error in a change was 9%.", "g_per_cm3": 7.06}, "resistivity": {"method": "Calculated by the Kubo–Greenwood formula, in r²SCAN without spin, by our plane-wave PAW DFT code, at 500 eV on a shifted 3×3×3 mesh. The formula's delta function is broadened to a half-width of 0.1 eV at 1/e of its height. The conductivity is averaged over the axes. The structure is VASP's relaxed one, with no thermal motion, so the temperature enters only by the Fermi function. Spin–orbit coupling, localisation beyond the cell, and a real sample's impurities, voids and surfaces are left out.", "known_error": "It narrowly missed our bar on 93 measured amorphous metals with under 40% of Mn, Fe and Co. It was about 10% low on average, and the root-mean-square error of the logarithm was 26% (32% among films), against 53% for one constant. By a split made afterwards, the 71 that are based on transition metals give 21% against 28%, with 83% of clearly different pairs in the right order, where our bar is 85%. All ten that measure over 300 µΩ cm came out at 0.4 to 0.7 of that. Only one of the 93 held nitrogen, and none was a boride or phosphide of an early transition metal.", "at_300_k_microohm_cm": 172.0, "at_other_broadenings_microohm_cm": {"0.05 eV": 175.0, "0.2 eV": 162.0, "0.4 eV": 154.0}, "notes_on_the_results": {"cautions": ["Among the checked alloys that were calculated at 100 to 200 µΩ cm, one constant did as well as this method (22%), so a small difference from another such alloy may not be real."]}}, "density_of_states": {"method": "Our sums over the same levels, in r²SCAN without spin, by our plane-wave PAW DFT code, each broadened by exp(−x²/s²) with s = 0.15 eV, and counting both spins.", "known_error": "It wasn't checked against measurements. A measured Sommerfeld coefficient is larger than the bare one, by the electrons' coupling to vibrations and spins.", "at_the_fermi_level_per_ev_and_atom": 0.95}, "run_times": ["r²SCAN ground state and Kubo–Greenwood sums in our DFT code (100 atoms): 372 s on 16 vCPUs (AMD EPYC)."]}